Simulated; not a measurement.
{"formula": "KYP2O7", "space_group": "Cmcm", "property": "Seebeck coefficient against doping and temperature", "of": {"carriers": "electrons"}, "method": {"name": "Boltzmann equation at a constant relaxation time, on HSE06's bands with spin–orbit coupling, as our own script fitted them to its levels and r²SCAN's", "program": "The DFT code and BoltzTraP2 26.3.1", "known_error": "In our only tests with gaps over 1 eV in r²SCAN, on three oxides and TiCoSb, whose gaps reach 2.2 eV, it fell short of all 14 measured coefficients, typically by a third. Our checks add no k-points between the lines that a note describes, so a value can occasionally be off by several times what they show, above all where many bands cross near an edge, as in a supercell."}, "notes": ["Each mass is that of one parabolic band with as many electrons and the same conductivity or Seebeck coefficient.", "The values without an axis are for grains of all orientations side by side.", "While one sign of carrier conducts, the coefficient depends on how the relaxation time changes with energy, and not on its length. The second set of values has scattering in proportion to the density of states, which in doped crystals missed measurements by more, nearly always falling short, and sometimes had the wrong sign.", "The highest power factor is sought among the dopings of 10¹⁷ to 10²¹ per cm³ that give the coefficient the carriers' own sign, and leave the Fermi level within 0.5 eV of the gap.", "Doping only moves the Fermi level in the static crystal's bands, which is crude at 10²¹ per cm³. Phonon drag and polarons are left out, and whether the crystal can be so doped or so heated isn't calculated.", "The remaining notes are on the crystal's structure and ground state.", "The gap in r²SCAN is typically 20 to 30% too narrow, by our tests."], "structure": {"cell": {"a": 5.744, "b": 9.21, "c": 12.212}, "sites": [["K", "4c", 0, 0.3027, 0.25], ["Y", "4a", 0, 0, 0], ["P", "8f", 0, 0.3574, 0.6293], ["O", "4c", 0, 0.719, 0.25], ["O", "8f", 0, 0.2301, 0.552], ["O", "16h", 0.2197, 0.4486, 0.6242]], "relaxed_in": "r²SCAN", "starting_structure": "a calculated one from the Materials Project"}, "values": {"net_doping_per_cm3": [1e+18, 1e+19, 1e+20, 1e+21], "seebeck_coefficient_microvolt_per_K": {"300 K": [-407, -216, -69, null], "600 K": [-497, -301, -126, null], "900 K": [-551, -354, -170, null]}, "seebeck_coefficient_with_scattering_by_density_of_states_microvolt_per_K": {"300 K": [-362, -175, -45, null], "600 K": [-451, -256, -90, null], "900 K": [-502, -306, -127, null]}, "seebeck_coefficient_by_axis_microvolt_per_K": {"a": {"300 K": [-407, -216, -70, null], "600 K": [-498, -302, -127, null], "900 K": [-551, -354, -170, null]}, "b": {"300 K": [-407, -216, -69, null], "600 K": [-496, -301, -125, null], "900 K": [-549, -352, -168, null]}, "c": {"300 K": [-406, -216, -69, null], "600 K": [-498, -302, null, null], "900 K": [-552, -355, -171, null]}}, "conductivity_over_relaxation_time_1e18_per_ohm_m_s": {"300 K": [0.054, 0.54, 5.3, null], "600 K": [0.053, 0.53, 5.2, null], "900 K": [0.052, 0.52, 5.1, null]}, "conductivity_over_relaxation_time_by_axis_1e18_per_ohm_m_s": {"a": {"300 K": [0.053, 0.53, 5.2, null], "600 K": [0.052, 0.52, 5.1, null], "900 K": [0.051, 0.51, 5.0, null]}, "b": {"300 K": [0.054, 0.54, 5.2, null], "600 K": [0.053, 0.52, 5.1, null], "900 K": [0.051, 0.51, 5.0, null]}, "c": {"300 K": [0.056, 0.56, 5.5, null], "600 K": [0.055, 0.55, 5.3, null], "900 K": [0.054, 0.54, 5.3, null]}}, "fermi_level_above_the_conduction_band_bottom_eV": {"300 K": [-0.06, 0.01, 0.15, null], "600 K": [-0.17, -0.04, 0.13, null], "900 K": [-0.3, -0.12, 0.11, null]}, "conductivity_mass_in_electron_masses": {"300 K": [0.52, 0.52, 0.53, null], "600 K": [0.53, 0.53, 0.54, null], "900 K": [0.54, 0.54, 0.55, null]}, "seebeck_mass_in_electron_masses": {"300 K": [0.51, 0.51, 0.51, null], "600 K": [0.51, 0.52, 0.52, null], "900 K": [0.52, 0.52, 0.53, null]}, "highest_power_factor_over_relaxation_time_1e10_W_per_m_K2_s": {"300 K": 3.0, "600 K": null, "900 K": 15}, "doping_at_that_power_factor_per_cm3": {"300 K": 3e+19, "600 K": null, "900 K": 2e+20}, "seebeck_coefficient_at_that_power_factor_microvolt_per_K": {"300 K": -130, "600 K": null, "900 K": -128}, "gap_of_these_bands_eV": 7.11}, "ground_state": {"method": "r²SCAN", "program": "dft", "energy_above_hull_meV_per_atom": 14, "magnetic_order": "none"}, "notes_on_the_results": {"notes": ["The bands are r²SCAN's, corrected by a fit to HSE06's own levels at 37 k-points. Near the edges the fit misses a point that is left out of it by about 1 meV, on average.", "The bands have a gap of 7.11 eV, against a gap of 6.03 eV in r²SCAN with spin–orbit coupling.", "The sums count the calculated bands' states within 1.2 eV of the band edges, with BoltzTraP2's limit on the Fermi function's argument (fd._FD_XMAX) set to 60. For the second set, our script finds the mean squared velocity at each energy in bins of 0.005 meV, on up to eight randomly shifted k-meshes.", "BoltzTraP2 interpolated the bands from 189 k-points that symmetry leaves distinct, and misses further points near the edges by about 1 meV. The crystal's lattice planes lie up to 12.2 Å apart, so each k-point near a band edge was put on a line of 12 across the zone, at right angles to those planes. As a check, the sums were repeated with lines of half as many, and with a Fourier series that is smoother from one line to the next, each time with other random shifts. That changes the given tables of Seebeck coefficients and conductivities by 5% or less, with a coefficient's size taken as at least 86 μV/K and at most 500. Any that it changes by over 5%, or doesn't give, is null, as is an axis's coefficient wherever its conductivity is. So is any mass or power factor that rests on one, or itself changes by over 10%, or whose best doping isn't settled.", "A Seebeck coefficient is also null where the Fermi level would lie over 0.5 eV beyond the gap, which wasn't calculated."]}, "run_times": {"this_property": ["r²SCAN+SOC single point with band energies, 4 runs (22 atoms, 32 k-points): from 13 s (bands at 7 k-points) to 48 s (bands at 32 k-points) on 16 vCPUs (Intel Xeon), summing to 2.1 min.", "Gaussian-process model of a hybrid's correction to the bands, 3 runs: 1 to 2 s each on 4 vCPUs (AMD EPYC), summing to 5 s.", "HSE06+SOC single point with band energies, 3 runs (22 atoms, 16 k-points, light settings): from 76 s (bands at 9 k-points) to 2.7 min (bands at 12 k-points) on 32 vCPUs (Intel Xeon), summing to 6.3 min.", "r²SCAN+SOC single point with band energies, 2 runs (22 atoms, 32 k-points): 45 s (bands at 63 k-points) and 72 s (bands at 64 k-points) on 16 vCPUs (Intel Xeon).", "BoltzTraP2, band interpolation and Boltzmann transport, 3 runs (22 atoms, 16 bands): from 20 s (117 irreducible k-points) to 24 s (189 irreducible k-points) on 4 vCPUs (AMD EPYC), summing to 67 s.", "Together these used 4.5 vCPU-hours."]}}